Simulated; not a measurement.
{"formula": "IrNb3S6", "space_group": "P6_322", "property": "Bader charges", "method": {"name": "r²SCAN, with Bader's analysis of the density", "program": "our DFT code", "known_error": "In our tests on over 100 crystals, our DFT code's and VASP's mean charges of an element differed by 0.01 e in the median, and by about 0.3 e at most, in perchlorates, where our DFT code's match a calculation with all the electrons."}, "notes": ["Sites are numbered by element in the order of the structure's list, and are given only where an element's atoms differ by 0.05 e or more.", "A Bader charge is not an oxidation state: in a salt it's usually smaller, and in an alloy it also counts how the atoms share the space.", "Our own script averages the atoms' charges, and gives any maximum of the density on a bond between two like atoms of a non-metal or metalloid to those atoms.", "Electrons between the atoms, as in an electride, count as an atom's unless the density has a maximum there.", "The values leave out spin–orbit coupling."], "structure": {"cell": {"a": 5.789, "c": 11.943}, "sites": [["Ir", "2c", "1/3", "2/3", 0.25], ["Nb", "2a", 0, 0, 0], ["Nb", "4f", "1/3", "2/3", 0.5033], ["S", "12i", 0.001, 0.3323, 0.8683]], "relaxed_in": "r²SCAN", "starting_structure": "a calculated one from the Open Quantum Materials Database"}, "values": {"mean_charges_e": {"Ir": 0.5, "Nb": 1.54, "S": -0.86}, "charges_of_unlike_sites_e": {"Nb1": 1.5, "Nb2": 1.57}, "mean_basin_volumes_Å3": {"Ir": 15.6, "Nb": 13.1, "S": 19.7}}, "ground_state": {"method": "r²SCAN", "program": "our DFT code", "energy_above_hull_meV_per_atom": 29, "magnetic_order": "none"}, "run_times": {"this_property": ["Our DFT code, r²SCAN single point with Bader charges (20 atoms, 405 k-points): 18 s on 16 vCPUs (AMD EPYC)."]}}